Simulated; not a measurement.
{"formula": "Sr3Pt2Ga4", "space_group": "C2/m", "property": "Bader charges", "method": {"name": "r²SCAN, with Bader's analysis of the density", "program": "our DFT code", "known_error": "In our tests on over 100 crystals, our DFT code's and VASP's mean charges of an element differed by 0.01 e in the median, and by about 0.3 e at most, in perchlorates, where our DFT code's match a calculation with all the electrons."}, "notes": ["Sites are numbered by element in the order of the structure's list, and are given only where an element's atoms differ by 0.05 e or more.", "A Bader charge is not an oxidation state: in a salt it's usually smaller, and in an alloy it also counts how the atoms share the space.", "Our own script averages the atoms' charges, and gives any maximum of the density on a bond between two like atoms of a non-metal or metalloid to those atoms.", "Electrons between the atoms, as in an electride, count as an atom's unless the density has a maximum there.", "The values leave out spin–orbit coupling."], "structure": {"cell": {"a": 11.553, "b": 4.312, "c": 9.228, "beta": 109.12}, "sites": [["Sr", "2a", 0, 0, 0], ["Sr", "4i", 0.3917, 0, 0.3113], ["Pt", "4i", 0.3268, 0, 0.6955], ["Ga", "4i", 0.1477, 0, 0.427], ["Ga", "4i", 0.2708, 0, 0.9376]], "relaxed_in": "r²SCAN", "starting_structure": "a calculated one from the Alexandria database"}, "values": {"mean_charges_e": {"Sr": 1.37, "Pt": -1.52, "Ga": -0.27}, "charges_of_unlike_sites_e": {"Ga1": 0.04, "Ga2": -0.57}, "mean_basin_volumes_Å3": {"Sr": 20.0, "Pt": 31.0, "Ga": 23.8}}, "ground_state": {"method": "r²SCAN", "program": "our DFT code", "energy_above_hull_meV_per_atom": 38, "magnetic_order": "none"}, "run_times": {"this_property": ["Our DFT code, r²SCAN single point with Bader charges (9 atoms, 480 k-points): 14 s on 16 vCPUs (AMD EPYC)."]}}